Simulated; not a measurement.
{"series": "A film of tetragonal (P4mm) KNbO₃ (001), 17 cation planes thick, at the polar bulk's lattice, between Rh-ended RhAl(001) electrodes", "what_changes": "the film's endings", "about": "These values are gathered from the members' own records, and the series may have further members that aren't given here. A pair of members is compared in the methods that have both. The methods disagree on it if two put it in opposite orders, each by more than any stated margin, and it's otherwise too close to tell if one is within that margin. Signs are counted likewise. A percentage is null where the mean size is within the margin. Agreement between methods doesn't show that they're right.", "quantities": [{"quantity": "the electron barrier at the top electrode, with the polarisation pointing towards it, with HSE06's band edges, in eV", "methods_and_checks": ["Each is a shorted, periodic stack at 0 K, relaxed in r²SCAN+rVV10 in VASP from one domain, with interfaces that the learned potential PET-MAD proposed. The other methods are single points on that structure. The electrodes are strained onto the film, by amounts and in cells that can differ between members. An alloy is one ordered arrangement. A stack with an electrode of pure Fe, Co or Ni has collinear spin, and any other has no spin, even if it's magnetic. A barrier is the distance from the Fermi level to the film's band edge, extrapolated to its outermost cations along the straight line of the electrostatic potential at its middle's atoms, whose slope is the field. In a polar (001) fluorite that line is fitted with a tail from each face, which falls to 31% a plane, so its field is the one that the middle would have without the faces' distortions. The values with HSE06's edges are r²SCAN+rVV10's, moved by HSE06's shift of the edge in the film's bulk, so for one bulk their changes are r²SCAN+rVV10's own. These ideal interfaces miss our marks against measured ones, which are rough, oxidised and full of defects. Our 52 barriers with HSE06's edges are a mean of 0.6 eV (28%) off, counting three that we couldn't calculate as wholly wrong, and their changes between electrodes 0.47 eV (94%), with 71% of signs right. In GaN the Fermi level always came out too near the valence band, by up to 1.2 eV. In our own tests, HSE06 in the whole stack differed from its edges alone by a mean of 0.15 eV, and by up to 0.7 (25%). An electrode twice as thick moved two stacks' barriers by up to 0.07 eV (3%), and Quantum ESPRESSO matched VASP's PBEsol barriers to a mean of 0.01 eV (under 1%). Faces of nearly the same energy can have very different barriers, and the search can miss a lower one. Between HfO₂, Hf₀.₅Zr₀.₅O₂ and ZrO₂ on one electrode, beyond the usual shift between those films, 30% of the barriers differed by over 0.25 eV (14% of their mean), and the worst by 2.5 eV, which can reverse the change on switching. So such a difference may come from the face that was found, and not from the film or electrode."], "members": [{"member": "ending in KO", "note": "It has doubts on the k-mesh. ", "HSE06's edges on r²SCAN+rVV10's line-up": 0.21}, {"member": "ending in NbO₂", "note": "It has doubts on the k-mesh. ", "HSE06's edges on r²SCAN+rVV10's line-up": -0.24}]}, {"quantity": "the electron barrier at the top electrode, with the polarisation pointing towards it, in eV", "methods_and_checks": ["Each is a shorted, periodic stack at 0 K, relaxed in r²SCAN+rVV10 in VASP from one domain, with interfaces that the learned potential PET-MAD proposed. The other methods are single points on that structure. The electrodes are strained onto the film, by amounts and in cells that can differ between members. An alloy is one ordered arrangement. A stack with an electrode of pure Fe, Co or Ni has collinear spin, and any other has no spin, even if it's magnetic. A barrier is the distance from the Fermi level to the film's band edge, extrapolated to its outermost cations along the straight line of the electrostatic potential at its middle's atoms, whose slope is the field. In a polar (001) fluorite that line is fitted with a tail from each face, which falls to 31% a plane, so its field is the one that the middle would have without the faces' distortions. These ideal interfaces miss our marks against measured ones, which are rough, oxidised and full of defects. Our 52 barriers with HSE06's edges are a mean of 0.6 eV (28%) off, counting three that we couldn't calculate as wholly wrong, and their changes between electrodes 0.47 eV (94%), with 71% of signs right. In GaN the Fermi level always came out too near the valence band, by up to 1.2 eV. In our own tests, HSE06 in the whole stack differed from its edges alone by a mean of 0.15 eV, and by up to 0.7 (25%). An electrode twice as thick moved two stacks' barriers by up to 0.07 eV (3%), and Quantum ESPRESSO matched VASP's PBEsol barriers to a mean of 0.01 eV (under 1%). Faces of nearly the same energy can have very different barriers, and the search can miss a lower one. Between HfO₂, Hf₀.₅Zr₀.₅O₂ and ZrO₂ on one electrode, beyond the usual shift between those films, 30% of the barriers differed by over 0.25 eV (14% of their mean), and the worst by 2.5 eV, which can reverse the change on switching. So such a difference may come from the face that was found, and not from the film or electrode."], "members": [{"member": "ending in KO", "note": "It has doubts on the k-mesh. ", "r²SCAN+rVV10": -0.02, "PBEsol": -0.09, "LDA": -0.12, "RPBE": -0.07, "TASK": 0.1}, {"member": "ending in NbO₂", "note": "It has doubts on the k-mesh. ", "r²SCAN+rVV10": -0.47, "PBEsol": -0.48, "LDA": -0.48, "RPBE": -0.47, "TASK": -0.46}], "agreement": {"margin": 0.05, "all methods": {"on_each_member's_sign": {"agree": 1, "disagree": 1}, "on_each_pair's_order": {"agree": 1, "disagree": 0}}, "PBEsol against r²SCAN+rVV10": {"on_each_member's_sign": {"agree": 1, "disagree": 0, "too_close_to_tell": 1}, "on_each_pair's_order": {"agree": 1, "disagree": 0}, "mean_difference": -0.04, "mean_absolute_difference_as_percent_of_the_mean_size": 16.3, "mean_absolute_difference_in_changes_between_members_as_percent_of_their_mean_size": 13.3}, "LDA against r²SCAN+rVV10": {"on_each_member's_sign": {"agree": 1, "disagree": 0, "too_close_to_tell": 1}, "on_each_pair's_order": {"agree": 1, "disagree": 0}, "mean_difference": -0.055, "mean_absolute_difference_as_percent_of_the_mean_size": 22.4, "mean_absolute_difference_in_changes_between_members_as_percent_of_their_mean_size": 20.0}, "RPBE against r²SCAN+rVV10": {"on_each_member's_sign": {"agree": 1, "disagree": 0, "too_close_to_tell": 1}, "on_each_pair's_order": {"agree": 1, "disagree": 0}, "mean_difference": -0.025, "mean_absolute_difference_as_percent_of_the_mean_size": 10.2, "mean_absolute_difference_in_changes_between_members_as_percent_of_their_mean_size": 11.1}, "TASK against r²SCAN+rVV10": {"on_each_member's_sign": {"agree": 1, "disagree": 0, "too_close_to_tell": 1}, "on_each_pair's_order": {"agree": 1, "disagree": 0}, "mean_difference": 0.065, "mean_absolute_difference_as_percent_of_the_mean_size": 26.5, "mean_absolute_difference_in_changes_between_members_as_percent_of_their_mean_size": 24.4}}}, {"quantity": "the electron barrier at the top electrode, with the polarisation pointing away from it, with HSE06's band edges, in eV", "methods_and_checks": ["Each is a shorted, periodic stack at 0 K, relaxed in r²SCAN+rVV10 in VASP from one domain, with interfaces that the learned potential PET-MAD proposed. The other methods are single points on that structure. The electrodes are strained onto the film, by amounts and in cells that can differ between members. An alloy is one ordered arrangement. A stack with an electrode of pure Fe, Co or Ni has collinear spin, and any other has no spin, even if it's magnetic. A barrier is the distance from the Fermi level to the film's band edge, extrapolated to its outermost cations along the straight line of the electrostatic potential at its middle's atoms, whose slope is the field. In a polar (001) fluorite that line is fitted with a tail from each face, which falls to 31% a plane, so its field is the one that the middle would have without the faces' distortions. The values with HSE06's edges are r²SCAN+rVV10's, moved by HSE06's shift of the edge in the film's bulk, so for one bulk their changes are r²SCAN+rVV10's own. These ideal interfaces miss our marks against measured ones, which are rough, oxidised and full of defects. Our 52 barriers with HSE06's edges are a mean of 0.6 eV (28%) off, counting three that we couldn't calculate as wholly wrong, and their changes between electrodes 0.47 eV (94%), with 71% of signs right. In GaN the Fermi level always came out too near the valence band, by up to 1.2 eV. In our own tests, HSE06 in the whole stack differed from its edges alone by a mean of 0.15 eV, and by up to 0.7 (25%). An electrode twice as thick moved two stacks' barriers by up to 0.07 eV (3%), and Quantum ESPRESSO matched VASP's PBEsol barriers to a mean of 0.01 eV (under 1%). Faces of nearly the same energy can have very different barriers, and the search can miss a lower one. Between HfO₂, Hf₀.₅Zr₀.₅O₂ and ZrO₂ on one electrode, beyond the usual shift between those films, 30% of the barriers differed by over 0.25 eV (14% of their mean), and the worst by 2.5 eV, which can reverse the change on switching. So such a difference may come from the face that was found, and not from the film or electrode."]}, {"quantity": "the electron barrier at the top electrode, with the polarisation pointing away from it, in eV", "methods_and_checks": ["Each is a shorted, periodic stack at 0 K, relaxed in r²SCAN+rVV10 in VASP from one domain, with interfaces that the learned potential PET-MAD proposed. The other methods are single points on that structure. The electrodes are strained onto the film, by amounts and in cells that can differ between members. An alloy is one ordered arrangement. A stack with an electrode of pure Fe, Co or Ni has collinear spin, and any other has no spin, even if it's magnetic. A barrier is the distance from the Fermi level to the film's band edge, extrapolated to its outermost cations along the straight line of the electrostatic potential at its middle's atoms, whose slope is the field. In a polar (001) fluorite that line is fitted with a tail from each face, which falls to 31% a plane, so its field is the one that the middle would have without the faces' distortions. These ideal interfaces miss our marks against measured ones, which are rough, oxidised and full of defects. Our 52 barriers with HSE06's edges are a mean of 0.6 eV (28%) off, counting three that we couldn't calculate as wholly wrong, and their changes between electrodes 0.47 eV (94%), with 71% of signs right. In GaN the Fermi level always came out too near the valence band, by up to 1.2 eV. In our own tests, HSE06 in the whole stack differed from its edges alone by a mean of 0.15 eV, and by up to 0.7 (25%). An electrode twice as thick moved two stacks' barriers by up to 0.07 eV (3%), and Quantum ESPRESSO matched VASP's PBEsol barriers to a mean of 0.01 eV (under 1%). Faces of nearly the same energy can have very different barriers, and the search can miss a lower one. Between HfO₂, Hf₀.₅Zr₀.₅O₂ and ZrO₂ on one electrode, beyond the usual shift between those films, 30% of the barriers differed by over 0.25 eV (14% of their mean), and the worst by 2.5 eV, which can reverse the change on switching. So such a difference may come from the face that was found, and not from the film or electrode."]}, {"quantity": "the upward polarisation in the film's middle, as a share of the bulk's at the same strain, after relaxing from the upward state", "methods_and_checks": ["Each is a shorted, periodic stack at 0 K, relaxed in r²SCAN+rVV10 in VASP from one domain, with interfaces that the learned potential PET-MAD proposed. The other methods are single points on that structure. The electrodes are strained onto the film, by amounts and in cells that can differ between members. An alloy is one ordered arrangement. A stack with an electrode of pure Fe, Co or Ni has collinear spin, and any other has no spin, even if it's magnetic. The barriers' changes on switching also miss our mark. Eight are a mean of 0.7 eV (130%) from measured ones, which is worse than guessing no change. SrRuO₃'s screening length on BaTiO₃ is 2.1 and 3.4 times two measured ones. An electrode twice as thick moved two stacks' changes by 0.05 eV (14 and 10%). Faces of nearly the same energy can have very different barriers, and the search can miss a lower one. Between HfO₂, Hf₀.₅Zr₀.₅O₂ and ZrO₂ on one electrode, beyond the usual shift between those films, 30% of the barriers differed by over 0.25 eV (14% of their mean), and the worst by 2.5 eV, which can reverse the change on switching. So such a difference may come from the face that was found, and not from the film or electrode."], "members": [{"member": "ending in KO", "note": "It has doubts on the k-mesh. ", "r²SCAN+rVV10": 0.67}, {"member": "ending in NbO₂", "note": "It has doubts on the k-mesh. ", "r²SCAN+rVV10": 0.81}]}, {"quantity": "the top electrode's electron barrier with the polarisation pointing away from it, less that with it pointing towards it, in eV", "methods_and_checks": ["Each is a shorted, periodic stack at 0 K, relaxed in r²SCAN+rVV10 in VASP from one domain, with interfaces that the learned potential PET-MAD proposed. The other methods are single points on that structure. The electrodes are strained onto the film, by amounts and in cells that can differ between members. An alloy is one ordered arrangement. A stack with an electrode of pure Fe, Co or Ni has collinear spin, and any other has no spin, even if it's magnetic. A barrier is the distance from the Fermi level to the film's band edge, extrapolated to its outermost cations along the straight line of the electrostatic potential at its middle's atoms, whose slope is the field. In a polar (001) fluorite that line is fitted with a tail from each face, which falls to 31% a plane, so its field is the one that the middle would have without the faces' distortions. A cubic electrode on a perovskite starts from one registry in both polarities, and otherwise each polarity has its own lowest interfaces. A change in their bonding can outweigh the imperfect screening, and reverse the sign. The barriers' changes on switching also miss our mark. Eight are a mean of 0.7 eV (130%) from measured ones, which is worse than guessing no change. SrRuO₃'s screening length on BaTiO₃ is 2.1 and 3.4 times two measured ones. An electrode twice as thick moved two stacks' changes by 0.05 eV (14 and 10%). Faces of nearly the same energy can have very different barriers, and the search can miss a lower one. Between HfO₂, Hf₀.₅Zr₀.₅O₂ and ZrO₂ on one electrode, beyond the usual shift between those films, 30% of the barriers differed by over 0.25 eV (14% of their mean), and the worst by 2.5 eV, which can reverse the change on switching. So such a difference may come from the face that was found, and not from the film or electrode."]}, {"quantity": "the top electrode's effective screening length, in Å", "methods_and_checks": ["Each is a shorted, periodic stack at 0 K, relaxed in r²SCAN+rVV10 in VASP from one domain, with interfaces that the learned potential PET-MAD proposed. The other methods are single points on that structure. The electrodes are strained onto the film, by amounts and in cells that can differ between members. An alloy is one ordered arrangement. A stack with an electrode of pure Fe, Co or Ni has collinear spin, and any other has no spin, even if it's magnetic. A barrier is the distance from the Fermi level to the film's band edge, extrapolated to its outermost cations along the straight line of the electrostatic potential at its middle's atoms, whose slope is the field. In a polar (001) fluorite that line is fitted with a tail from each face, which falls to 31% a plane, so its field is the one that the middle would have without the faces' distortions. The effective screening length is ε₀ times the barrier's change on switching, over the displacement field's. A cubic electrode on a perovskite starts from one registry in both polarities, and otherwise each polarity has its own lowest interfaces. A change in their bonding can outweigh the imperfect screening, and reverse the sign. The barriers' changes on switching also miss our mark. Eight are a mean of 0.7 eV (130%) from measured ones, which is worse than guessing no change. SrRuO₃'s screening length on BaTiO₃ is 2.1 and 3.4 times two measured ones. An electrode twice as thick moved two stacks' changes by 0.05 eV (14 and 10%). Faces of nearly the same energy can have very different barriers, and the search can miss a lower one. Between HfO₂, Hf₀.₅Zr₀.₅O₂ and ZrO₂ on one electrode, beyond the usual shift between those films, 30% of the barriers differed by over 0.25 eV (14% of their mean), and the worst by 2.5 eV, which can reverse the change on switching. So such a difference may come from the face that was found, and not from the film or electrode."]}, {"quantity": "the field along the polarisation, in MV/cm", "methods_and_checks": ["Each is a shorted, periodic stack at 0 K, relaxed in r²SCAN+rVV10 in VASP from one domain, with interfaces that the learned potential PET-MAD proposed. The other methods are single points on that structure. The electrodes are strained onto the film, by amounts and in cells that can differ between members. An alloy is one ordered arrangement. A stack with an electrode of pure Fe, Co or Ni has collinear spin, and any other has no spin, even if it's magnetic. A barrier is the distance from the Fermi level to the film's band edge, extrapolated to its outermost cations along the straight line of the electrostatic potential at its middle's atoms, whose slope is the field. In a polar (001) fluorite that line is fitted with a tail from each face, which falls to 31% a plane, so its field is the one that the middle would have without the faces' distortions. A cubic electrode on a perovskite starts from one registry in both polarities, and otherwise each polarity has its own lowest interfaces. A change in their bonding can outweigh the imperfect screening, and reverse the sign. The barriers' changes on switching also miss our mark. Eight are a mean of 0.7 eV (130%) from measured ones, which is worse than guessing no change. SrRuO₃'s screening length on BaTiO₃ is 2.1 and 3.4 times two measured ones. An electrode twice as thick moved two stacks' changes by 0.05 eV (14 and 10%). Faces of nearly the same energy can have very different barriers, and the search can miss a lower one. Between HfO₂, Hf₀.₅Zr₀.₅O₂ and ZrO₂ on one electrode, beyond the usual shift between those films, 30% of the barriers differed by over 0.25 eV (14% of their mean), and the worst by 2.5 eV, which can reverse the change on switching. So such a difference may come from the face that was found, and not from the film or electrode."]}]}